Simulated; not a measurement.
{"formula": "PrRu4P12", "space_group": "Im-3", "property": "the elastic constants, and the bulk, shear and Young's moduli, in a hybrid", "method": {"name": "small strains in a hybrid, starting from the crystal as relaxed in HSEsol", "program": "dft", "run_in": "HSEsol", "as_run": ["The DFT code strained the relaxed crystal in HSEsol. Its stresses are corrected for a coarse k-mesh by runs of r²SCAN. r²SCAN has next to no gap there, so a second coarse mesh checks that correction."], "in_general": "The crystal is strained slightly along each independent direction, in the hybrid that relaxed it and its own magnetic order. Each cell's atoms are relaxed on a coarse k-mesh, and r²SCAN's change of stress on a fine one corrects for that, except in a magnetic or correlated insulator, or where a strain nearly closes r²SCAN's gap. The moduli are Hill's means at 0 K. The DFT code relaxes the crystal and each strained cell's atoms, and gives the stresses. Our own scripts combine them and fit the constants.", "caveats": ["Those differ slightly, which adds to the error of any difference between the runs, and can by itself fail a check.", "Our PAW files hold the 4f electrons of Pr in the core, as those of a trivalent ion, so its 4f moments and levels are left out unless a method treats that shell by name."]}, "values": {"bulk_modulus_in_GPa": 196, "shear_modulus_in_GPa": 118, "Young's_modulus_in_GPa": 296}, "structure": {"cell": {"a": 7.983}, "sites": [["Pr", "2a", 0, 0, 0], ["Ru", "8c", 0.25, 0.25, 0.25], ["P", "24g", 0, 0.1441, 0.3585]], "relaxed_in": "HSEsol", "starting_structure": "a calculated one from the Materials Project"}, "notes_on_the_results": {"notes": ["The DFT code strained the relaxed crystal in HSEsol. Its stresses are corrected for a coarse k-mesh by runs of r²SCAN. r²SCAN has next to no gap there, so a second coarse mesh checks that correction.", "Elastic constants in GPa (atoms relaxed under strains of about 2%): C₁₁ = 349, C₁₂ = 120, C₄₄ = 121.", "A polycrystal, by Hill's mean: bulk modulus 196 GPa, shear modulus 118 GPa, Young's modulus 296 GPa, Poisson's ratio 0.25.", "With 125 k-points on the coarse mesh in place of 64, the bulk and shear moduli are 196 and 119 GPa, and single strains' stiffnesses move by up to 1%.", "Held at HSEsol's lattice and not its own, and with its atoms relaxed, r²SCAN gives a bulk modulus of 205 GPa and a shear modulus of 117 GPa."], "on_the_method": {"caveats": ["With 125 k-points on the coarse mesh in place of 64, the bulk and shear moduli are 196 and 119 GPa, and single strains' stiffnesses move by up to 1%."]}}, "run_times": {"this_calculation": ["r²SCAN relaxation in a fixed cell for the elastic constants, 3 runs (17 atoms, 9×9×9 k-mesh): from 17 s (3 steps) to 69 s (5 steps) on 16 vCPUs, summing to 2.6 min.", "HSEsol relaxation in a fixed cell for the elastic constants, 2 runs (17 atoms, 4×4×4 k-mesh, 4 steps): 3.7 to 4.0 min each on 16 vCPUs (AMD EPYC).", "r²SCAN single point for the elastic constants, 4 runs (17 atoms): from 14 s (4×4×4 k-mesh) to 19 s (5×5×5 k-mesh) on 4 vCPUs (Intel Xeon), summing to 65 s.", "r²SCAN single point for the elastic constants, 2 runs (17 atoms, 9×9×9 k-mesh): 19 to 35 s each on 16 vCPUs.", "HSEsol single point for the elastic constants (17 atoms, 5×5×5 k-mesh): 2.6 min on 32 vCPUs (Intel Xeon).", "HSEsol single point for the elastic constants (17 atoms, 5×5×5 k-mesh): 3.0 min on 16 vCPUs (AMD EPYC).", "Together these used 5.3 vCPU-hours."]}}